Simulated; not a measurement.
{"formula": "Ni7InGe2", "space_group": "I4/mmm", "property": "plasma frequency and Fermi velocity", "method": {"name": "r²SCAN", "program": "The DFT code and BoltzTraP2 26.3.1", "known_error": "In our tests on 28 metals, its plasma frequencies missed the measured ones by 13% in the median and were mostly too high, most of all in the magnets Fe and FeSn, at 1.7 and 2.6 times the measured."}, "notes": ["BoltzTraP2 interpolated the bands from 387 irreducible k-points. The sums over the Fermi surface are at 300 K, without spin–orbit coupling. The plasma frequency is Drude's, unscreened. All electrons are taken to have one mean free path λ, which isn't calculated. Correlations that make electrons heavier are left out."], "structure": {"cell": {"a": 3.763, "c": 18.238}, "sites": [["Ni", "2a", 0, 0, 0], ["Ni", "4d", 0, 0.5, 0.25], ["Ni", "8g", 0, 0.5, 0.0995], ["In", "2b", 0, 0, 0.5], ["Ge", "4e", 0, 0, 0.1732]], "relaxed_in": "r²SCAN", "starting_structure": "a calculated one from the Alexandria database"}, "values": {"plasma_frequency_eV": 3.65, "rms_fermi_velocity_1e5_m_per_s": 4.0, "resistivity_times_mean_free_path_1e-16_ohm_m2": 16.1, "lowest_plasma_frequency_eV": 3.43, "highest_plasma_frequency_eV": 4.05, "resistivity_times_mean_free_path_along_best_axis_1e-16_ohm_m2": 12.7, "resistivity_times_mean_free_path_along_worst_axis_1e-16_ohm_m2": 18.6}, "ground_state": {"method": "r²SCAN", "program": "dft", "energy_above_hull_meV_per_atom": 128, "magnetic_order": "none"}, "notes_on_the_results": {"notes": ["The plasma frequency is 3.43 eV in the ab plane and 4.05 along c, with a root mean square of 3.65. On their own k-mesh, these sums have 0.41 states per eV and atom at the Fermi level.", "The resistivity times λ is 18.6 × 10⁻¹⁶ Ω m² in the ab plane and 12.7 along c, with a harmonic mean of 16.1."]}, "run_times": {"this_property": ["r²SCAN single point with band energies (10 atoms, 512 k-points, bands at 65 k-points): 38 s on 4 vCPUs (Intel Xeon).", "r²SCAN single point with band energies, 4 runs (10 atoms, 512 k-points): from 13 s (bands at 157 k-points) to 26 s (bands at 387 k-points) on 16 vCPUs (Intel Xeon), summing to 81 s.", "BoltzTraP2, band interpolation and Boltzmann transport, 3 runs (10 atoms, 11 bands): from 6 s (65 irreducible k-points) to 9 s (387 irreducible k-points) on 4 vCPUs (AMD EPYC), summing to 22 s.", "Together these used 26 vCPU-minutes."]}}